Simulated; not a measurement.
{"material": "amorphous Al₁O₁.₀₉N₀.₂₇ on GaN", "family": "amorphous insulators on GaN and silicon carbide", "design": {"channel": "GaN", "host": "Al", "guest": null, "share": 0.5, "nitrogen": 0.2}, "what": "one periodic stack of amorphous Al₁O₁.₀₉N₀.₂₇ and GaN(0001), with two interfaces", "formula": "Al57Ga120H18N137O69", "method": "Quenched from the melt with the learned potential PET-MAD, and partly relaxed in r²SCAN with the channel's inner planes held. The barriers use this stack's line-up, HSE06 edges for the channel, and dielectric-dependent PBE0 edges for the vibrating glass. The channel is two mirrored halves, whose backs are capped with hydrogen and face each other across a gap.", "check_against_measurements": {"summary": "Barriers for holes were compared with 18 photoemission values from three groups, mostly of simple oxides on GaN. A change of insulator within one group's values was 0.63 eV off, against 1.03 eV for predicting no change, but among the metal oxides alone it was hardly better than predicting no change. Barriers for electrons failed the same check (1.6 eV off, no better than no change), and oxynitrides, the interface's own dipole and the other properties are unchecked.", "properties": {"barrier for holes": {"bar": "missed, with an error in a change of 0.63 eV, where 0.5 was allowed and predicting no change gives 1.03", "least_change_taken_as_resolved": "0.65 eV"}}, "failed": {"barrier for electrons": "an error in a change of 1.63 eV, against a bar of 0.50 and 1.60 for predicting no change"}}, "known_limit": "Against 12 measured cases on GaN and SiC, ten of this method's conduction edges were within about 0.8 eV, as often high as low. MgO's was about 3 eV too low, and that of an oxide of Al and Ti 1.5 eV too high. So a change in the barrier for electrons between insulators was no better than predicting none.", "caveats": ["By our own rule, a cell is partly crystallised if its cations' strongest Bragg peak is over half a perfect crystal's. Glassy ones have 0.15 to 0.4 of it, and some lie between.", "The hybrid's gaps of these glasses can miss those of real films by about 2 eV either way. Silica's is 9.9 eV against a measured 8.9 (Afanas'ev and Stesmans, 2000), and MgO's barriers on GaN are 2.3 eV for holes and 0.1 for electrons, against a measured 1.2 and 2.8 (Supardan and colleagues, 2019)."], "against_photoemission": "This very pair wasn't compared. In the check's Al₂O₃ on GaN, the insulator's conduction edge over the channel's valence edge is 0.13 eV above the median of 3 series of measurements (whose values span 0.8 eV), and the barrier for holes is within 0.1 eV of the median of 2 series of measurements (whose values span 0.8 eV). Nitrogen moves the valence edge, and this design may miss by another amount.", "quench_ps": 13.8, "partly_crystallised": false, "strongest_bragg_peak_of_the_cations": 0.205, "barriers_ev": {"electrons": 1.873, "holes": 0.901}, "r2scan_gap_at_one_k_point_ev": 1.346, "largest_force_left_ev_angstrom": 0.036, "structure_from_learned_potential": {"lattice_angstrom": [[9.567, 5.524, 0.0], [-9.567, 5.524, 0.0], [0.0, 0.0, 45.449]], "sites_fractional": [["Ga", 0.011, 0.5075, 0.6191], ["Ga", 0.1743, 0.8408, 0.6174], ["Ga", 0.0034, 0.0027, 0.6149], ["Ga", 0.1788, 0.3386, 0.6187], ["Ga", 0.3468, 0.6718, 0.6156], ["Ga", 0.3342, 0.1685, 0.6156], ["Ga", 0.5121, 0.4984, 0.6202], ["Ga", 0.672, 0.8407, 0.6168], ["Ga", 0.5033, 0.0032, 0.6173], ["Ga", 0.6724, 0.333, 0.6194], ["Ga", 0.8378, 0.6705, 0.6191], ["Ga", 0.8395, 0.1677, 0.6154], ["N", 0.1768, 0.6729, 0.604], ["N", 0.338, 0.0033, 0.6026], ["N", 0.1695, 0.1716, 0.602], ["N", 0.344, 0.5015, 0.6037], ["N", 0.5076, 0.8407, 0.6019], ["N", 0.5072, 0.3325, 0.6038], ["N", 0.6724, 0.6711, 0.6047], ["N", 0.8369, 0.0018, 0.6013], ["N", 0.6714, 0.1697, 0.6035], ["N", 0.8388, 0.5021, 0.6054], ["N", 0.0037, 0.8338, 0.6034], ["N", 0.0099, 0.34, 0.605], ["Ga", 0.168, 0.6676, 0.5606], ["Ga", 0.3338, 0.0001, 0.5599], ["Ga", 0.167, 0.1679, 0.5596], ["Ga", 0.3349, 0.4995, 0.5607], ["Ga", 0.5012, 0.8347, 0.5596], ["Ga", 0.5014, 0.3337, 0.5606], ["Ga", 0.6671, 0.667, 0.5611], ["Ga", 0.8332, 0.9997, 0.5593], ["Ga", 0.6666, 0.1672, 0.5604], ["Ga", 0.8338, 0.5, 0.5613], ["Ga", 0.0001, 0.8328, 0.5603], ["Ga", 0.0023, 0.335, 0.5609], ["N", 0.0, 0.5, 0.5461], ["N", 0.1667, 0.8333, 0.5461], ["N", 0.0, 0.0, 0.5461], ["N", 0.1667, 0.3333, 0.5461], ["N", 0.3333, 0.6667, 0.5461], ["N", 0.3333, 0.1667, 0.5461], ["N", 0.5, 0.5, 0.5461], ["N", 0.6667, 0.8333, 0.5461], ["N", 0.5, 0.0, 0.5461], ["N", 0.6667, 0.3333, 0.5461], ["N", 0.8333, 0.6667, 0.5461], ["N", 0.8333, 0.1667, 0.5461], ["Ga", 0.0, 0.5, 0.503], ["Ga", 0.1667, 0.8333, 0.503], ["Ga", 0.0, 0.0, 0.503], ["Ga", 0.1667, 0.3333, 0.503], ["Ga", 0.3333, 0.6667, 0.503], ["Ga", 0.3333, 0.1667, 0.503], ["Ga", 0.5, 0.5, 0.503], ["Ga", 0.6667, 0.8333, 0.503], ["Ga", 0.5, 0.0, 0.503], ["Ga", 0.6667, 0.3333, 0.503], ["Ga", 0.8333, 0.6667, 0.503], ["Ga", 0.8333, 0.1667, 0.503], ["N", 0.1667, 0.6667, 0.489], ["N", 0.3333, 1.0, 0.489], ["N", 0.1667, 0.1667, 0.489], ["N", 0.3333, 0.5, 0.489], ["N", 0.5, 0.8333, 0.489], ["N", 0.5, 0.3333, 0.489], ["N", 0.6667, 0.6667, 0.489], ["N", 0.8333, 1.0, 0.489], ["N", 0.6667, 0.1667, 0.489], ["N", 0.8333, 0.5, 0.489], ["N", 0.0, 0.8333, 0.489], ["N", 1.0, 0.3333, 0.489], ["Ga", 0.1667, 0.6667, 0.4459], ["Ga", 0.3333, 1.0, 0.4459], ["Ga", 0.1667, 0.1667, 0.4459], ["Ga", 0.3333, 0.5, 0.4459], ["Ga", 0.5, 0.8333, 0.4459], ["Ga", 0.5, 0.3333, 0.4459], ["Ga", 0.6667, 0.6667, 0.4459], ["Ga", 0.8333, 1.0, 0.4459], ["Ga", 0.6667, 0.1667, 0.4459], ["Ga", 0.8333, 0.5, 0.4459], ["Ga", 0.0, 0.8333, 0.4459], ["Ga", 1.0, 0.3333, 0.4459], ["N", 0.0, 0.5, 0.4318], ["N", 0.1667, 0.8333, 0.4318], ["N", 0.0, 0.0, 0.4318], ["N", 0.1667, 0.3333, 0.4318], ["N", 0.3333, 0.6667, 0.4318], ["N", 0.3333, 0.1667, 0.4318], ["N", 0.5, 0.5, 0.4318], ["N", 0.6667, 0.8333, 0.4318], ["N", 0.5, 0.0, 0.4318], ["N", 0.6667, 0.3333, 0.4318], ["N", 0.8333, 0.6667, 0.4318], ["N", 0.8333, 0.1667, 0.4318], ["Ga", 0.0, 0.5, 0.3888], ["Ga", 0.1667, 0.8333, 0.3888], ["Ga", 0.0, 0.0, 0.3888], ["Ga", 0.1667, 0.3333, 0.3888], ["Ga", 0.3333, 0.6667, 0.3888], ["Ga", 0.3333, 0.1667, 0.3888], ["Ga", 0.5, 0.5, 0.3888], ["Ga", 0.6667, 0.8333, 0.3888], ["Ga", 0.5, 0.0, 0.3888], ["Ga", 0.6667, 0.3333, 0.3888], ["Ga", 0.8333, 0.6667, 0.3888], ["Ga", 0.8333, 0.1667, 0.3888], ["N", 0.1667, 0.6667, 0.3747], ["N", 0.3333, 1.0, 0.3747], ["N", 0.1667, 0.1667, 0.3747], ["N", 0.3333, 0.5, 0.3747], ["N", 0.5, 0.8333, 0.3747], ["N", 0.5, 0.3333, 0.3747], ["N", 0.6667, 0.6667, 0.3747], ["N", 0.8333, 1.0, 0.3747], ["N", 0.6667, 0.1667, 0.3747], ["N", 0.8333, 0.5, 0.3747], ["N", 0.0, 0.8333, 0.3747], ["N", 1.0, 0.3333, 0.3747], ["H", 0.3333, 1.0, 0.3522], ["H", 0.1667, 0.1667, 0.3522], ["H", 0.3333, 0.5, 0.3522], ["H", 0.5, 0.8333, 0.3522], ["H", 0.6667, 0.6667, 0.3522], ["H", 0.6667, 0.1667, 0.3522], ["H", 0.8333, 0.5, 0.3522], ["H", 0.0, 0.8333, 0.3522], ["H", 1.0, 0.3333, 0.3522], ["Ga", 0.9997, 0.501, 0.0021], ["Ga", 0.1629, 0.8349, 0.0011], ["Ga", 0.998, 0.9993, 0.9999], ["Ga", 0.1683, 0.3335, 0.9982], ["Ga", 0.3329, 0.6673, 0.9989], ["Ga", 0.332, 0.1718, 0.9997], ["Ga", 0.5004, 0.5024, 0.0043], ["Ga", 0.6692, 0.8374, 0.0025], ["Ga", 0.4938, 0.0019, 0.0017], ["Ga", 0.667, 0.3317, 0.0027], ["Ga", 0.8314, 0.6685, 0.0006], ["Ga", 0.8273, 0.1552, 0.9932], ["N", 0.1683, 0.6682, 0.0145], ["N", 0.3286, 0.0035, 0.0149], ["N", 0.1656, 0.1683, 0.0138], ["N", 0.3306, 0.5016, 0.0143], ["N", 0.4971, 0.8347, 0.0133], ["N", 0.4998, 0.3327, 0.0147], ["N", 0.6671, 0.6689, 0.0159], ["N", 0.8345, 0.0045, 0.0143], ["N", 0.6685, 0.1638, 0.0135], ["N", 0.8321, 0.5012, 0.015], ["N", 0.9965, 0.8318, 0.0153], ["N", 0.9953, 0.3274, 0.0105], ["Ga", 0.1675, 0.6674, 0.0573], ["Ga", 0.3325, 0.0007, 0.0575], ["Ga", 0.1665, 0.1667, 0.0568], ["Ga", 0.3318, 0.5002, 0.0573], ["Ga", 0.4991, 0.833, 0.057], ["Ga", 0.4996, 0.3322, 0.0578], ["Ga", 0.6678, 0.6674, 0.0582], ["Ga", 0.8343, 0.002, 0.0569], ["Ga", 0.6684, 0.1658, 0.0567], ["Ga", 0.8334, 0.5009, 0.0577], ["Ga", 0.9995, 0.8333, 0.0575], ["Ga", 0.9985, 0.3307, 0.0556], ["N", 0.0, 0.5, 0.0712], ["N", 0.1667, 0.8333, 0.0712], ["N", 0.0, 0.0, 0.0712], ["N", 0.1667, 0.3333, 0.0712], ["N", 0.3333, 0.6667, 0.0712], ["N", 0.3333, 0.1667, 0.0712], ["N", 0.5, 0.5, 0.0712], ["N", 0.6667, 0.8333, 0.0712], ["N", 0.5, 0.0, 0.0712], ["N", 0.6667, 0.3333, 0.0712], ["N", 0.8333, 0.6667, 0.0712], ["N", 0.8333, 0.1667, 0.0712], ["Ga", 0.0, 0.5, 0.1143], ["Ga", 0.1667, 0.8333, 0.1143], ["Ga", 0.0, 0.0, 0.1143], ["Ga", 0.1667, 0.3333, 0.1143], ["Ga", 0.3333, 0.6667, 0.1143], ["Ga", 0.3333, 0.1667, 0.1143], ["Ga", 0.5, 0.5, 0.1143], ["Ga", 0.6667, 0.8333, 0.1143], ["Ga", 0.5, 0.0, 0.1143], ["Ga", 0.6667, 0.3333, 0.1143], ["Ga", 0.8333, 0.6667, 0.1143], ["Ga", 0.8333, 0.1667, 0.1143], ["N", 0.1667, 0.6667, 0.1284], ["N", 0.3333, 1.0, 0.1284], ["N", 0.1667, 0.1667, 0.1284], ["N", 0.3333, 0.5, 0.1284], ["N", 0.5, 0.8333, 0.1284], ["N", 0.5, 0.3333, 0.1284], ["N", 0.6667, 0.6667, 0.1284], ["N", 0.8333, 1.0, 0.1284], ["N", 0.6667, 0.1667, 0.1284], ["N", 0.8333, 0.5, 0.1284], ["N", 0.0, 0.8333, 0.1284], ["N", 1.0, 0.3333, 0.1284], ["Ga", 0.1667, 0.6667, 0.1714], ["Ga", 0.3333, 1.0, 0.1714], ["Ga", 0.1667, 0.1667, 0.1714], ["Ga", 0.3333, 0.5, 0.1714], ["Ga", 0.5, 0.8333, 0.1714], ["Ga", 0.5, 0.3333, 0.1714], ["Ga", 0.6667, 0.6667, 0.1714], ["Ga", 0.8333, 1.0, 0.1714], ["Ga", 0.6667, 0.1667, 0.1714], ["Ga", 0.8333, 0.5, 0.1714], ["Ga", 0.0, 0.8333, 0.1714], ["Ga", 1.0, 0.3333, 0.1714], ["N", 0.0, 0.5, 0.1855], ["N", 0.1667, 0.8333, 0.1855], ["N", 0.0, 0.0, 0.1855], ["N", 0.1667, 0.3333, 0.1855], ["N", 0.3333, 0.6667, 0.1855], ["N", 0.3333, 0.1667, 0.1855], ["N", 0.5, 0.5, 0.1855], ["N", 0.6667, 0.8333, 0.1855], ["N", 0.5, 0.0, 0.1855], ["N", 0.6667, 0.3333, 0.1855], ["N", 0.8333, 0.6667, 0.1855], ["N", 0.8333, 0.1667, 0.1855], ["Ga", 0.0, 0.5, 0.2286], ["Ga", 0.1667, 0.8333, 0.2286], ["Ga", 0.0, 0.0, 0.2286], ["Ga", 0.1667, 0.3333, 0.2286], ["Ga", 0.3333, 0.6667, 0.2286], ["Ga", 0.3333, 0.1667, 0.2286], ["Ga", 0.5, 0.5, 0.2286], ["Ga", 0.6667, 0.8333, 0.2286], ["Ga", 0.5, 0.0, 0.2286], ["Ga", 0.6667, 0.3333, 0.2286], ["Ga", 0.8333, 0.6667, 0.2286], ["Ga", 0.8333, 0.1667, 0.2286], ["N", 0.1667, 0.6667, 0.2427], ["N", 0.3333, 1.0, 0.2427], ["N", 0.1667, 0.1667, 0.2427], ["N", 0.3333, 0.5, 0.2427], ["N", 0.5, 0.8333, 0.2427], ["N", 0.5, 0.3333, 0.2427], ["N", 0.6667, 0.6667, 0.2427], ["N", 0.8333, 1.0, 0.2427], ["N", 0.6667, 0.1667, 0.2427], ["N", 0.8333, 0.5, 0.2427], ["N", 0.0, 0.8333, 0.2427], ["N", 1.0, 0.3333, 0.2427], ["H", 0.3333, 1.0, 0.2651], ["H", 0.1667, 0.1667, 0.2651], ["H", 0.3333, 0.5, 0.2651], ["H", 0.5, 0.8333, 0.2651], ["H", 0.6667, 0.6667, 0.2651], ["H", 0.6667, 0.1667, 0.2651], ["H", 0.8333, 0.5, 0.2651], ["H", 0.0, 0.8333, 0.2651], ["H", 1.0, 0.3333, 0.2651], ["O", 0.5242, 0.4052, 0.9127], ["O", 0.5442, 0.0585, 0.7497], ["Al", 0.9432, 0.2437, 0.721], ["N", 0.208, 0.9461, 0.752], ["O", 0.1789, 0.0632, 0.7016], ["O", 0.8766, 0.2206, 0.7587], ["Al", 0.4057, 0.0787, 0.7335], ["Al", 0.6869, 0.649, 0.6847], ["Al", 0.4485, 0.2352, 0.8501], ["O", 0.6718, 0.8165, 0.9628], ["O", 0.2546, 0.6786, 0.8231], ["O", 0.3855, 0.539, 0.749], ["O", 0.4141, 0.6819, 0.6539], ["Al", 0.3646, 0.8944, 0.8397], ["Al", 0.8868, 0.877, 0.8828], ["O", 0.0008, 0.54, 0.9619], ["Al", 0.5584, 0.5569, 0.7413], ["Al", 0.6555, 0.6584, 0.9471], ["O", 0.7008, 0.3362, 0.9617], ["Al", 0.3857, 0.6655, 0.7242], ["N", 0.683, 0.5192, 0.7141], ["N", 0.7933, 0.9782, 0.8957], ["Al", 0.2075, 0.9034, 0.7907], ["O", 0.5115, 0.6151, 0.7047], ["N", 0.1643, 0.8452, 0.959], ["Al", 0.3066, 0.191, 0.7865], ["N", 0.5044, 0.555, 0.849], ["O", 0.7638, 0.1754, 0.8579], ["Al", 0.5152, 0.8502, 0.6719], ["O", 0.4211, 0.0675, 0.8591], ["Al", 0.7801, 0.3196, 0.8385], ["O", 0.961, 0.5119, 0.8567], ["O", 0.9114, 0.7381, 0.7501], ["Al", 0.8454, 0.3386, 0.7802], ["Al", 0.2004, 0.7958, 0.7315], ["O", 0.7923, 0.7094, 0.8694], ["Al", 0.7614, 0.2274, 0.6793], ["O", 0.7984, 0.8361, 0.7005], ["Al", 0.1435, 0.1607, 0.6743], ["N", 0.7784, 0.1097, 0.9496], ["Al", 0.1523, 0.3636, 0.9222], ["N", 0.6744, 0.2633, 0.8022], ["Al", 0.15, 0.9151, 0.8822], ["O", 0.8284, 0.153, 0.6555], ["Al", 0.1596, 0.6815, 0.9456], ["O", 0.8171, 0.4574, 0.9108], ["Al", 0.1293, 0.0505, 0.7383], ["N", 0.5327, 0.4902, 0.6617], ["O", 0.9439, 0.3637, 0.8126], ["Al", 0.668, 0.9044, 0.9287], ["Al", 0.6867, 0.5624, 0.8494], ["O", 0.1022, 0.3906, 0.733], ["O", 0.954, 0.0041, 0.7492], ["N", 0.3304, 0.4858, 0.9116], ["O", 0.9936, 0.0272, 0.6544], ["O", 0.4925, 0.8755, 0.9206], ["Al", 0.4258, 0.448, 0.8834], ["O", 0.512, 0.5086, 0.9637], ["Al", 0.6609, 0.4172, 0.7872], ["Al", 0.1424, 0.1848, 0.8727], ["Al", 0.5731, 0.3661, 0.6859], ["O", 0.6757, 0.3123, 0.6624], ["Al", 0.3173, 0.0182, 0.9456], ["O", 0.492, 0.6927, 0.8027], ["O", 0.0565, 0.7379, 0.8044], ["N", 0.2406, 0.4384, 0.7967], ["Al", 0.5219, 0.7364, 0.8431], ["O", 0.131, 0.6311, 0.9093], ["Al", 0.0934, 0.6578, 0.8359], ["Al", 0.6837, 0.8117, 0.7933], ["Al", 0.9934, 0.8361, 0.9462], ["O", 0.2997, 0.9767, 0.9078], ["Al", 0.6396, 0.3472, 0.8981], ["Al", 0.0774, 0.5092, 0.6978], ["Al", 0.4249, 0.4733, 0.8101], ["O", 0.2927, 0.1428, 0.6548], ["O", 0.4431, 0.1931, 0.7669], ["N", 0.0518, 0.9976, 0.8606], ["Al", 0.8311, 0.8294, 0.7377], ["O", 0.3092, 0.6669, 0.9571], ["O", 0.3293, 0.9247, 0.7075], ["Al", 0.0177, 0.6959, 0.6731], ["O", 0.1624, 0.852, 0.6588], ["Al", 0.8341, 0.5029, 0.9481], ["Al", 0.4115, 0.6772, 0.923], ["Al", 0.0776, 0.3218, 0.8192], ["Al", 0.0088, 0.9886, 0.8204], ["Al", 0.8877, 0.0813, 0.7742], ["O", 0.8683, 0.8416, 0.8005], ["N", 0.6391, 0.3712, 0.8586], ["O", 0.9869, 0.9765, 0.9608], ["O", 0.4631, 0.1979, 0.7027], ["Al", 0.2235, 0.3882, 0.7569], ["O", 0.342, 0.189, 0.957], ["Al", 0.9818, 0.4889, 0.8945], ["N", 0.3819, 0.9533, 0.8028], ["O", 0.2612, 0.5713, 0.6964], ["O", 0.2881, 0.7098, 0.7532], ["N", 0.8233, 0.6617, 0.957], ["Al", 0.524, 0.1058, 0.7864], ["O", 0.0362, 0.5515, 0.6592], ["O", 0.216, 0.2216, 0.7572], ["Al", 0.8885, 0.6836, 0.7884], ["O", 0.672, 0.7269, 0.7573], ["O", 0.8506, 0.6756, 0.6612], ["Al", 0.3774, 0.522, 0.6742], ["O", 0.3308, 0.2618, 0.8743], ["O", 0.1191, 0.3074, 0.8546], ["O", 0.7478, 0.0929, 0.7076], ["N", 0.0413, 0.6515, 0.7119], ["O", 0.4803, 0.9796, 0.6578], ["O", 0.6808, 0.8776, 0.658], ["O", 0.5874, 0.7076, 0.9171], ["O", 0.2098, 0.3448, 0.9584], ["O", 0.1867, 0.8148, 0.8575], ["Al", 0.8624, 0.5741, 0.7313], ["O", 0.5329, 0.4664, 0.7777], ["Al", 0.3844, 0.369, 0.9415], ["Al", 0.2992, 0.0177, 0.6789], ["O", 0.393, 0.2923, 0.8179], ["O", 0.6966, 0.8776, 0.8321], ["Al", 0.6461, 0.1649, 0.9456], ["O", 0.9863, 0.3442, 0.9124], ["N", 0.4969, 0.8768, 0.8625], ["O", 0.9027, 0.3562, 0.7002], ["O", 0.083, 0.1862, 0.9097], ["O", 0.749, 0.5666, 0.8131], ["O", 0.5874, 0.1686, 0.9096], ["Al", 0.8478, 0.0091, 0.6771], ["Al", 0.9029, 0.1502, 0.9152], ["N", 0.8315, 0.4867, 0.7668], ["O", 0.7067, 0.9593, 0.7706], ["O", 0.2211, 0.3475, 0.6605], ["O", 0.4807, 0.0476, 0.9623], ["Al", 0.6995, 0.997, 0.8602], ["O", 0.9839, 0.1316, 0.807], ["O", 0.515, 0.8405, 0.7121], ["Al", 0.3114, 0.6393, 0.7895], ["Al", 0.4641, 0.9918, 0.8924], ["Al", 0.6307, 0.9807, 0.7352], ["O", 0.0001, 0.1509, 0.6988], ["O", 0.0053, 0.8522, 0.9078], ["O", 0.1718, 0.0368, 0.8038]]}, "structure_after_r2scan": {"lattice_angstrom": [[9.567, 5.524, 0.0], [-9.567, 5.524, 0.0], [0.0, 0.0, 45.449]], "sites_fractional": [["Ga", 0.0081, 0.5039, 0.6192], ["Ga", 0.1714, 0.8374, 0.6176], ["Ga", 0.001, 0.0001, 0.6147], ["Ga", 0.1761, 0.3354, 0.6185], ["Ga", 0.3442, 0.6689, 0.6155], ["Ga", 0.3315, 0.1652, 0.6157], ["Ga", 0.5091, 0.4956, 0.62], ["Ga", 0.6697, 0.8377, 0.6166], ["Ga", 0.5022, 0.0001, 0.6173], ["Ga", 0.6693, 0.3298, 0.6192], ["Ga", 0.8356, 0.6674, 0.619], ["Ga", 0.8367, 0.1646, 0.6155], ["N", 0.1743, 0.6701, 0.604], ["N", 0.3361, 0.0002, 0.6028], ["N", 0.1674, 0.169, 0.6018], ["N", 0.3412, 0.4987, 0.6035], ["N", 0.5056, 0.8375, 0.6017], ["N", 0.5043, 0.3293, 0.6037], ["N", 0.6705, 0.6684, 0.6045], ["N", 0.8346, 0.9993, 0.6012], ["N", 0.6694, 0.1674, 0.6033], ["N", 0.8363, 0.4992, 0.6052], ["N", 0.0017, 0.8315, 0.6033], ["N", 0.0074, 0.3368, 0.6049], ["Ga", 0.1677, 0.6673, 0.5607], ["Ga", 0.3337, 0.9998, 0.5602], ["Ga", 0.1668, 0.1677, 0.5597], ["Ga", 0.3345, 0.4991, 0.5607], ["Ga", 0.5011, 0.8344, 0.5596], ["Ga", 0.501, 0.3332, 0.5607], ["Ga", 0.6671, 0.6668, 0.5611], ["Ga", 0.8329, 0.9995, 0.5593], ["Ga", 0.6663, 0.1669, 0.5604], ["Ga", 0.8334, 0.4997, 0.5613], ["Ga", 0.9998, 0.8325, 0.5604], ["Ga", 0.0019, 0.3345, 0.561], ["N", 0.0, 0.5, 0.5461], ["N", 0.1667, 0.8333, 0.5461], ["N", 0.0, 0.0, 0.5461], ["N", 0.1667, 0.3333, 0.5461], ["N", 0.3333, 0.6667, 0.5461], ["N", 0.3333, 0.1667, 0.5461], ["N", 0.5, 0.5, 0.5461], ["N", 0.6667, 0.8333, 0.5461], ["N", 0.5, 0.0, 0.5461], ["N", 0.6667, 0.3333, 0.5461], ["N", 0.8333, 0.6667, 0.5461], ["N", 0.8333, 0.1667, 0.5461], ["Ga", 0.0, 0.5, 0.503], ["Ga", 0.1667, 0.8333, 0.503], ["Ga", 0.0, 0.0, 0.503], ["Ga", 0.1667, 0.3333, 0.503], ["Ga", 0.3333, 0.6667, 0.503], ["Ga", 0.3333, 0.1667, 0.503], ["Ga", 0.5, 0.5, 0.503], ["Ga", 0.6667, 0.8333, 0.503], ["Ga", 0.5, 0.0, 0.503], ["Ga", 0.6667, 0.3333, 0.503], ["Ga", 0.8333, 0.6667, 0.503], ["Ga", 0.8333, 0.1667, 0.503], ["N", 0.1667, 0.6667, 0.489], ["N", 0.3333, 1.0, 0.489], ["N", 0.1667, 0.1667, 0.489], ["N", 0.3333, 0.5, 0.489], ["N", 0.5, 0.8333, 0.489], ["N", 0.5, 0.3333, 0.489], ["N", 0.6667, 0.6667, 0.489], ["N", 0.8333, 1.0, 0.489], ["N", 0.6667, 0.1667, 0.489], ["N", 0.8333, 0.5, 0.489], ["N", 0.0, 0.8333, 0.489], ["N", 1.0, 0.3333, 0.489], ["Ga", 0.1667, 0.6667, 0.4459], ["Ga", 0.3333, 1.0, 0.4459], ["Ga", 0.1667, 0.1667, 0.4459], ["Ga", 0.3333, 0.5, 0.4459], ["Ga", 0.5, 0.8333, 0.4459], ["Ga", 0.5, 0.3333, 0.4459], ["Ga", 0.6667, 0.6667, 0.4459], ["Ga", 0.8333, 1.0, 0.4459], ["Ga", 0.6667, 0.1667, 0.4459], ["Ga", 0.8333, 0.5, 0.4459], ["Ga", 0.0, 0.8333, 0.4459], ["Ga", 1.0, 0.3333, 0.4459], ["N", 0.0, 0.5, 0.4318], ["N", 0.1667, 0.8333, 0.4318], ["N", 0.0, 0.0, 0.4318], ["N", 0.1667, 0.3333, 0.4318], ["N", 0.3333, 0.6667, 0.4318], ["N", 0.3333, 0.1667, 0.4318], ["N", 0.5, 0.5, 0.4318], ["N", 0.6667, 0.8333, 0.4318], ["N", 0.5, 0.0, 0.4318], ["N", 0.6667, 0.3333, 0.4318], ["N", 0.8333, 0.6667, 0.4318], ["N", 0.8333, 0.1667, 0.4318], ["Ga", 0.0, 0.5, 0.3888], ["Ga", 0.1667, 0.8333, 0.3888], ["Ga", 0.0, 0.0, 0.3888], ["Ga", 0.1667, 0.3333, 0.3888], ["Ga", 0.3333, 0.6667, 0.3888], ["Ga", 0.3333, 0.1667, 0.3888], ["Ga", 0.5, 0.5, 0.3888], ["Ga", 0.6667, 0.8333, 0.3888], ["Ga", 0.5, 0.0, 0.3888], ["Ga", 0.6667, 0.3333, 0.3888], ["Ga", 0.8333, 0.6667, 0.3888], ["Ga", 0.8333, 0.1667, 0.3888], ["N", 0.1667, 0.6667, 0.3747], ["N", 0.3333, 1.0, 0.3747], ["N", 0.1667, 0.1667, 0.3747], ["N", 0.3333, 0.5, 0.3747], ["N", 0.5, 0.8333, 0.3747], ["N", 0.5, 0.3333, 0.3747], ["N", 0.6667, 0.6667, 0.3747], ["N", 0.8333, 1.0, 0.3747], ["N", 0.6667, 0.1667, 0.3747], ["N", 0.8333, 0.5, 0.3747], ["N", 0.0, 0.8333, 0.3747], ["N", 1.0, 0.3333, 0.3747], ["H", 0.3333, 1.0, 0.3522], ["H", 0.1667, 0.1667, 0.3522], ["H", 0.3333, 0.5, 0.3522], ["H", 0.5, 0.8333, 0.3522], ["H", 0.6667, 0.6667, 0.3522], ["H", 0.6667, 0.1667, 0.3522], ["H", 0.8333, 0.5, 0.3522], ["H", 0.0, 0.8333, 0.3522], ["H", 1.0, 0.3333, 0.3522], ["Ga", 0.9971, 0.4999, 0.0018], ["Ga", 0.1606, 0.8339, 0.0008], ["Ga", 0.9963, 0.9988, 0.9997], ["Ga", 0.1656, 0.3323, 0.9979], ["Ga", 0.3303, 0.6659, 0.9985], ["Ga", 0.3298, 0.1708, 0.9994], ["Ga", 0.4979, 0.5012, 0.0039], ["Ga", 0.6671, 0.8365, 0.0021], ["Ga", 0.4912, 0.0011, 0.0014], ["Ga", 0.6647, 0.3306, 0.0025], ["Ga", 0.8288, 0.6675, 0.0002], ["Ga", 0.8237, 0.1533, 0.9926], ["N", 0.1662, 0.6672, 0.0143], ["N", 0.3264, 0.0027, 0.0148], ["N", 0.1641, 0.1678, 0.0137], ["N", 0.3286, 0.5007, 0.0141], ["N", 0.495, 0.8339, 0.0131], ["N", 0.4979, 0.3319, 0.0146], ["N", 0.6648, 0.6679, 0.0157], ["N", 0.8325, 0.0035, 0.0141], ["N", 0.6661, 0.1628, 0.0134], ["N", 0.8298, 0.5002, 0.0149], ["N", 0.9943, 0.8307, 0.0152], ["N", 0.9931, 0.3268, 0.0104], ["Ga", 0.1673, 0.6673, 0.0571], ["Ga", 0.3321, 0.0007, 0.0574], ["Ga", 0.1663, 0.1667, 0.0566], ["Ga", 0.3315, 0.5001, 0.0571], ["Ga", 0.4987, 0.833, 0.0568], ["Ga", 0.4993, 0.3321, 0.0576], ["Ga", 0.6676, 0.6673, 0.058], ["Ga", 0.8341, 0.002, 0.0567], ["Ga", 0.6682, 0.1657, 0.0566], ["Ga", 0.8331, 0.5009, 0.0576], ["Ga", 0.9992, 0.8331, 0.0574], ["Ga", 0.9982, 0.3305, 0.0554], ["N", 0.0, 0.5, 0.0712], ["N", 0.1667, 0.8333, 0.0712], ["N", 0.0, 0.0, 0.0712], ["N", 0.1667, 0.3333, 0.0712], ["N", 0.3333, 0.6667, 0.0712], ["N", 0.3333, 0.1667, 0.0712], ["N", 0.5, 0.5, 0.0712], ["N", 0.6667, 0.8333, 0.0712], ["N", 0.5, 0.0, 0.0712], ["N", 0.6667, 0.3333, 0.0712], ["N", 0.8333, 0.6667, 0.0712], ["N", 0.8333, 0.1667, 0.0712], ["Ga", 0.0, 0.5, 0.1143], ["Ga", 0.1667, 0.8333, 0.1143], ["Ga", 0.0, 0.0, 0.1143], ["Ga", 0.1667, 0.3333, 0.1143], ["Ga", 0.3333, 0.6667, 0.1143], ["Ga", 0.3333, 0.1667, 0.1143], ["Ga", 0.5, 0.5, 0.1143], ["Ga", 0.6667, 0.8333, 0.1143], ["Ga", 0.5, 0.0, 0.1143], ["Ga", 0.6667, 0.3333, 0.1143], ["Ga", 0.8333, 0.6667, 0.1143], ["Ga", 0.8333, 0.1667, 0.1143], ["N", 0.1667, 0.6667, 0.1284], ["N", 0.3333, 1.0, 0.1284], ["N", 0.1667, 0.1667, 0.1284], ["N", 0.3333, 0.5, 0.1284], ["N", 0.5, 0.8333, 0.1284], ["N", 0.5, 0.3333, 0.1284], ["N", 0.6667, 0.6667, 0.1284], ["N", 0.8333, 1.0, 0.1284], ["N", 0.6667, 0.1667, 0.1284], ["N", 0.8333, 0.5, 0.1284], ["N", 0.0, 0.8333, 0.1284], ["N", 1.0, 0.3333, 0.1284], ["Ga", 0.1667, 0.6667, 0.1714], ["Ga", 0.3333, 1.0, 0.1714], ["Ga", 0.1667, 0.1667, 0.1714], ["Ga", 0.3333, 0.5, 0.1714], ["Ga", 0.5, 0.8333, 0.1714], ["Ga", 0.5, 0.3333, 0.1714], ["Ga", 0.6667, 0.6667, 0.1714], ["Ga", 0.8333, 1.0, 0.1714], ["Ga", 0.6667, 0.1667, 0.1714], ["Ga", 0.8333, 0.5, 0.1714], ["Ga", 0.0, 0.8333, 0.1714], ["Ga", 1.0, 0.3333, 0.1714], ["N", 0.0, 0.5, 0.1855], ["N", 0.1667, 0.8333, 0.1855], ["N", 0.0, 0.0, 0.1855], ["N", 0.1667, 0.3333, 0.1855], ["N", 0.3333, 0.6667, 0.1855], ["N", 0.3333, 0.1667, 0.1855], ["N", 0.5, 0.5, 0.1855], ["N", 0.6667, 0.8333, 0.1855], ["N", 0.5, 0.0, 0.1855], ["N", 0.6667, 0.3333, 0.1855], ["N", 0.8333, 0.6667, 0.1855], ["N", 0.8333, 0.1667, 0.1855], ["Ga", 0.0, 0.5, 0.2286], ["Ga", 0.1667, 0.8333, 0.2286], ["Ga", 0.0, 0.0, 0.2286], ["Ga", 0.1667, 0.3333, 0.2286], ["Ga", 0.3333, 0.6667, 0.2286], ["Ga", 0.3333, 0.1667, 0.2286], ["Ga", 0.5, 0.5, 0.2286], ["Ga", 0.6667, 0.8333, 0.2286], ["Ga", 0.5, 0.0, 0.2286], ["Ga", 0.6667, 0.3333, 0.2286], ["Ga", 0.8333, 0.6667, 0.2286], ["Ga", 0.8333, 0.1667, 0.2286], ["N", 0.1667, 0.6667, 0.2427], ["N", 0.3333, 1.0, 0.2427], ["N", 0.1667, 0.1667, 0.2427], ["N", 0.3333, 0.5, 0.2427], ["N", 0.5, 0.8333, 0.2427], ["N", 0.5, 0.3333, 0.2427], ["N", 0.6667, 0.6667, 0.2427], ["N", 0.8333, 1.0, 0.2427], ["N", 0.6667, 0.1667, 0.2427], ["N", 0.8333, 0.5, 0.2427], ["N", 0.0, 0.8333, 0.2427], ["N", 1.0, 0.3333, 0.2427], ["H", 0.3333, 1.0, 0.2651], ["H", 0.1667, 0.1667, 0.2651], ["H", 0.3333, 0.5, 0.2651], ["H", 0.5, 0.8333, 0.2651], ["H", 0.6667, 0.6667, 0.2651], ["H", 0.6667, 0.1667, 0.2651], ["H", 0.8333, 0.5, 0.2651], ["H", 0.0, 0.8333, 0.2651], ["H", 1.0, 0.3333, 0.2651], ["O", 0.5144, 0.3998, 0.912], ["O", 0.5341, 0.0535, 0.749], ["Al", 0.9302, 0.2349, 0.7207], ["N", 0.195, 0.9359, 0.7513], ["O", 0.1684, 0.0572, 0.7016], ["O", 0.8681, 0.2144, 0.7586], ["Al", 0.394, 0.0716, 0.733], ["Al", 0.6807, 0.6432, 0.6844], ["Al", 0.4377, 0.2298, 0.8494], ["O", 0.6686, 0.8148, 0.9626], ["O", 0.244, 0.6705, 0.8235], ["O", 0.374, 0.5226, 0.7469], ["O", 0.4108, 0.6775, 0.6535], ["Al", 0.3561, 0.8915, 0.8394], ["Al", 0.8776, 0.8711, 0.8826], ["O", 0.9952, 0.5379, 0.9617], ["Al", 0.5496, 0.5476, 0.7406], ["Al", 0.6502, 0.6564, 0.9468], ["O", 0.6963, 0.3339, 0.9615], ["Al", 0.3792, 0.6571, 0.724], ["N", 0.6753, 0.5123, 0.7137], ["N", 0.7843, 0.973, 0.8954], ["Al", 0.197, 0.8976, 0.7903], ["O", 0.5072, 0.6119, 0.7039], ["N", 0.1602, 0.8431, 0.9587], ["Al", 0.2941, 0.186, 0.7861], ["N", 0.4928, 0.5485, 0.8483], ["O", 0.7481, 0.1635, 0.8574], ["Al", 0.5122, 0.844, 0.672], ["O", 0.4138, 0.0639, 0.8586], ["Al", 0.7613, 0.3049, 0.8378], ["O", 0.9564, 0.5129, 0.8568], ["O", 0.899, 0.7298, 0.7499], ["Al", 0.8328, 0.3303, 0.7802], ["Al", 0.1923, 0.7879, 0.7312], ["O", 0.7817, 0.7031, 0.8696], ["Al", 0.749, 0.2172, 0.679], ["O", 0.7936, 0.8292, 0.7001], ["Al", 0.1354, 0.1565, 0.6744], ["N", 0.7723, 0.107, 0.9493], ["Al", 0.1441, 0.3599, 0.9219], ["N", 0.6602, 0.2554, 0.8015], ["Al", 0.1426, 0.9132, 0.8819], ["O", 0.8194, 0.1456, 0.6553], ["Al", 0.1544, 0.6787, 0.9453], ["O", 0.8094, 0.4542, 0.9103], ["Al", 0.1166, 0.0412, 0.7383], ["N", 0.5269, 0.4842, 0.6613], ["O", 0.9278, 0.3521, 0.813], ["Al", 0.6598, 0.8996, 0.9283], ["Al", 0.6764, 0.5574, 0.8492], ["O", 0.0906, 0.3855, 0.7316], ["O", 0.9414, 0.9965, 0.7486], ["N", 0.3221, 0.4818, 0.911], ["O", 0.9875, 0.0241, 0.6539], ["O", 0.4847, 0.8712, 0.9203], ["Al", 0.4144, 0.4414, 0.8825], ["O", 0.5073, 0.5061, 0.9633], ["Al", 0.6526, 0.413, 0.7873], ["Al", 0.1314, 0.1789, 0.8723], ["Al", 0.5654, 0.36, 0.6858], ["O", 0.6663, 0.3045, 0.6618], ["Al", 0.3129, 0.0167, 0.9452], ["O", 0.4787, 0.6828, 0.8019], ["O", 0.0471, 0.7327, 0.8043], ["N", 0.2275, 0.432, 0.7956], ["Al", 0.5065, 0.7282, 0.8424], ["O", 0.1248, 0.6279, 0.9092], ["Al", 0.0858, 0.6558, 0.8361], ["Al", 0.6721, 0.8034, 0.7929], ["Al", 0.989, 0.8342, 0.9459], ["O", 0.2931, 0.9751, 0.9075], ["Al", 0.6315, 0.3438, 0.8976], ["Al", 0.0698, 0.4988, 0.6988], ["Al", 0.4146, 0.4687, 0.8091], ["O", 0.2824, 0.1347, 0.6544], ["O", 0.4264, 0.1824, 0.7662], ["N", 0.0415, 0.9916, 0.8602], ["Al", 0.8194, 0.8212, 0.7377], ["O", 0.3035, 0.6634, 0.9569], ["O", 0.3195, 0.9183, 0.7069], ["Al", 0.0109, 0.6861, 0.6732], ["O", 0.1545, 0.8444, 0.6587], ["Al", 0.8286, 0.5, 0.9476], ["Al", 0.4038, 0.6725, 0.9224], ["Al", 0.0655, 0.3155, 0.8188], ["Al", 0.9984, 0.9824, 0.8199], ["Al", 0.8769, 0.0733, 0.7741], ["O", 0.858, 0.8366, 0.7999], ["N", 0.6289, 0.3652, 0.8579], ["O", 0.9852, 0.9752, 0.9607], ["O", 0.4531, 0.1921, 0.7023], ["Al", 0.2103, 0.3803, 0.7559], ["O", 0.3372, 0.1872, 0.9568], ["Al", 0.9749, 0.4866, 0.8941], ["N", 0.3707, 0.9442, 0.8022], ["O", 0.2552, 0.5663, 0.6958], ["O", 0.2805, 0.7003, 0.7528], ["N", 0.8187, 0.6597, 0.9566], ["Al", 0.5101, 0.0987, 0.7856], ["O", 0.0304, 0.5436, 0.6592], ["O", 0.2015, 0.2132, 0.7567], ["Al", 0.8791, 0.6767, 0.7881], ["O", 0.6591, 0.7193, 0.7567], ["O", 0.8451, 0.6683, 0.6608], ["Al", 0.373, 0.5178, 0.674], ["O", 0.3194, 0.2554, 0.8737], ["O", 0.1079, 0.3006, 0.8541], ["O", 0.7386, 0.0839, 0.7074], ["N", 0.0332, 0.6428, 0.7121], ["O", 0.4837, 0.9757, 0.6575], ["O", 0.6771, 0.8705, 0.6577], ["O", 0.5799, 0.7042, 0.9171], ["O", 0.2043, 0.3426, 0.958], ["O", 0.1789, 0.8138, 0.8571], ["Al", 0.8536, 0.5667, 0.7314], ["O", 0.5234, 0.4589, 0.7772], ["Al", 0.3785, 0.3676, 0.9409], ["Al", 0.2838, 0.0102, 0.6793], ["O", 0.3818, 0.2869, 0.8174], ["O", 0.6817, 0.868, 0.8316], ["Al", 0.6403, 0.1626, 0.9451], ["O", 0.9782, 0.3407, 0.9118], ["N", 0.4846, 0.8688, 0.8624], ["O", 0.89, 0.3473, 0.6998], ["O", 0.0739, 0.1824, 0.9093], ["O", 0.7383, 0.5629, 0.8128], ["O", 0.5812, 0.1659, 0.9092], ["Al", 0.8415, 0.0026, 0.6771], ["Al", 0.8939, 0.1462, 0.9146], ["N", 0.8236, 0.4812, 0.7671], ["O", 0.6957, 0.952, 0.7703], ["O", 0.216, 0.3424, 0.6602], ["O", 0.4758, 0.0459, 0.9621], ["Al", 0.6868, 0.9863, 0.8601], ["O", 0.974, 0.1255, 0.8066], ["O", 0.5066, 0.8334, 0.7121], ["Al", 0.2977, 0.6327, 0.7897], ["Al", 0.4564, 0.9877, 0.8919], ["Al", 0.6197, 0.9737, 0.7352], ["O", 0.9913, 0.1456, 0.6984], ["O", 0.9982, 0.8486, 0.9076], ["O", 0.1606, 0.0307, 0.8033]]}, "definitions": "The barrier for holes is the channel's valence edge less the insulator's, and that for electrons is the insulator's conduction edge less the channel's. By our own rule, the glass's valence edge passes over one filled level for every 20 anions, which in oxides usually puts it 0.2 to 0.7 eV under the highest, and with nitrogen can put it further. Its conduction edge passes over up to as many empty levels that are spread over fewer than ten atoms.", "run_times": ["r²SCAN and HSE06 on the channel's crystal (4 atoms): 11 s on 16 vCPUs (Intel Xeon).", "melt, quench and vibrations of the glass with PET-MAD, 6 runs (130 atoms): 1,934 to 3,005 s each on 4 vCPUs (AMD EPYC).", "r²SCAN relaxation of the glass in the DFT code, 6 runs (130 atoms): 76 to 394 s each on 16 vCPUs (AMD EPYC, Intel Xeon).", "levels of the glass in the DFT code, once with HSE06 and twice with dielectric-dependent PBE0, 6 runs (130 atoms): 138 to 437 s each on 16 vCPUs (AMD EPYC, Intel Xeon).", "melt and quench of the insulator on the channel with PET-MAD, 10 runs (311 atoms): 803 to 2,347 s each on 16 vCPUs (AMD EPYC, Intel Xeon).", "r²SCAN relaxation of the stack in the DFT code, 10 runs (401 atoms): 290 to 857 s each on 16 vCPUs (AMD EPYC, Intel Xeon)."]}